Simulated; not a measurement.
{"formula": "LaTiPt2Al", "space_group": "I-4m2", "property": "electric field gradients and quadrupole couplings", "method": {"name": "r²SCAN", "program": "dft", "known_error": "These runs use's own PAW data, which differ from the ground state's."}, "notes": ["The gradients are for atoms at rest. Vzz is the tensor's principal value of largest size. A coupling is the size of eQVzz/h, for the isotope's tabulated quadrupole moment Q (Stone, IAEA, INDC(NDS)-0833, 2021).", "Spin–orbit coupling is left out, which can move the gradients at and beside Pt. In our tests it moved some heavy elements' by next to nothing, and Bi's in Bi₂Se₃ by over half.", "We haven't compared a gradient at Pt with measurement, so the known error doesn't cover it."], "caution": "Some of these results are doubtful; see the notes after them.", "values": {"sites": {"La": {"Vzz_1e21_V_per_m2": 10.9, "asymmetry": 0.0, "isotope": "139La", "quadrupole_coupling_size_MHz": 54.2, "highest_NQR_line_MHz": 11.6}, "Ti": {"Vzz_1e21_V_per_m2": 2.31, "asymmetry": 0.0, "isotope": "49Ti", "quadrupole_coupling_size_MHz": 13.8, "highest_NQR_line_MHz": 2.96}, "Pt": {"Vzz_1e21_V_per_m2": 31.1, "asymmetry": 0.39, "Vzz_axis": "at right angles to c"}, "Al": {"Vzz_1e21_V_per_m2": 0.54, "asymmetry": 0.0, "isotope": "27Al", "quadrupole_coupling_size_MHz": 1.92, "highest_NQR_line_MHz": 0.577}}}, "structure": {"cell": {"a": 4.172, "c": 11.534}, "sites": [["La", "2a", 0, 0, 0], ["Ti", "2c", 0, 0.5, 0.25], ["Pt", "4e", 0, 0, 0.3816], ["Al", "2d", 0, 0.5, 0.75]], "relaxed_in": "r²SCAN", "starting_structure": "a calculated one from the Alexandria database"}, "ground_state": {"method": "r²SCAN", "program": "dft", "energy_above_hull_meV_per_atom": 7, "magnetic_order": "none"}, "notes_on_the_results": {"notes": ["By Löwdin's projections in the DFT code, Pt's d orbitals hold 8.93 electrons, and dxy + dx²−y² − (dxz + dyz)/2 − dz² is +0.04, with z along the axis of Vzz. These counts move charge from anions to cations, so they compare only between sites with like neighbours, and to about 0.03 electron. A positive imbalance makes Vzz more positive, but uneven p orbitals, which aren't counted, often outweigh it.", "The gradient at Pt is what is left of large parts that cancel.", "At La, Ti and Al, a coarser mesh of k-points may change the gradient by up to a quarter, or by 0.04 × 10²¹ V/m² where it is small."]}, "run_times": {"this_property": ["r²SCAN single point with electric field gradients (5 atoms, 4,000 k-points): 2.5 min on 4 vCPUs (Intel Xeon).", "r²SCAN single point with electric field gradients on a coarser k-mesh as a check (5 atoms, 1,944 k-points): 64 s on 4 vCPUs (Intel Xeon).", "r²SCAN single point (5 atoms, 864 k-points): 19 s on 4 vCPUs (AMD EPYC).", "Together these used 15 vCPU-minutes."]}}